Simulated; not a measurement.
{"formula": "Ba3PtO5", "space_group": "P4/mbm", "property": "electric field gradients and quadrupole couplings", "method": {"name": "r²SCAN", "program": "dft", "known_error": "In our tests on 74 crystals, none a known magnet or with a U, 83 quadrupole couplings lay typically 10% from the measured ones, but small ones can be far off, and in four salts with nearly degenerate d orbitals Fe's Mössbauer splittings were mostly 1.6 to 3 times too large."}, "notes": ["The gradients are for atoms at rest. Vzz is the tensor's principal value of largest size. A coupling is the size of eQVzz/h, for the isotope's tabulated quadrupole moment Q (Stone, IAEA, INDC(NDS)-0833, 2021). A site's number counts its element's sites in the structure's order.", "Spin–orbit coupling is left out, which can move the gradients at and beside Pt. In our tests it moved some heavy elements' by next to nothing, and Bi's in Bi₂Se₃ by over half.", "The gradients are those of the magnetic state, whose order, uneven filling of the orbitals or slight distortion can give a site a gradient or an asymmetry that the structure's symmetry forbids. Where it makes a site's atoms differ, the largest is given. An NQR line leaves out the hyperfine field of that order, which would split it.", "The remaining notes are on the crystal's structure and ground state.", "Without a U, r²SCAN can turn an insulating oxide or halide with moments into a metal.", "The magnetic orders were compared without spin–orbit coupling, which is strong on Pt, and can change which is lowest.", "r²SCAN can give a metal moments that are too large, or that the real one lacks, and can choose the wrong order."], "caution": "Some of these results are doubtful; see the notes after them.", "structure": {"cell": {"a": 7.204, "c": 6.206}, "sites": [["Ba", "2a", 0, 0, 0], ["Ba", "4h", 0.1741, 0.6741, 0.5], ["Pt", "2d", 0, 0.5, 0], ["O", "2b", 0, 0, 0.5], ["O", "8k", 0.3641, 0.8641, 0.2163]], "relaxed_in": "r²SCAN", "starting_structure": "a calculated one from the Alexandria database"}, "values": {"sites": {"Ba1": {"Vzz_1e21_V_per_m2": -4.15, "asymmetry": 0.0, "isotope": "137Ba", "quadrupole_coupling_size_MHz": 23.7, "highest_NQR_line_MHz": 11.8}, "Ba2": {"Vzz_1e21_V_per_m2": -11.2, "asymmetry": 0.11, "isotope": "137Ba", "quadrupole_coupling_size_MHz": 63.7, "highest_NQR_line_MHz": 31.9}, "Pt": {"Vzz_1e21_V_per_m2": null}, "O1": {"Vzz_1e21_V_per_m2": 1.82, "asymmetry": 0.0, "Vzz_axis": "along c", "isotope": "17O", "quadrupole_coupling_size_MHz": 1.13, "highest_NQR_line_MHz": 0.339}, "O2": {"Vzz_1e21_V_per_m2": 6.29, "asymmetry": 0.35, "Vzz_axis": "towards a neighbouring Pt", "isotope": "17O", "quadrupole_coupling_size_MHz": 3.9, "highest_NQR_line_MHz": 1.14}}}, "ground_state": {"method": "r²SCAN", "program": "dft", "energy_above_hull_meV_per_atom": 88, "magnetic_order": "ferromagnetic"}, "notes_on_the_results": {"notes": ["In 10²¹ V/m², Vzz comes out as +13.7 (asymmetry 0.18) at Pt. That isn't given as a value, since it's what is left of large parts that cancel, on which our codes have disagreed.", "By Löwdin's projections, O1's p orbital along the axis of Vzz holds 1.64 electrons, and the two across it 1.63 each on average; O2's p orbital along the axis of Vzz holds 1.54 electrons, and the two across it 1.68 each on average. These counts move charge from anions to cations, so they compare only between sites with like neighbours, and to about 0.03 electron. In our tests an imbalance of under 0.2 electron followed the gradient poorly.", "At Ba1 and Ba2, a coarser mesh of k-points may change the gradient by up to a quarter, or by 0.04 × 10²¹ V/m² where it is small.", "The remaining notes are on the crystal's structure and ground state.", "Spin–orbit coupling takes the ground state's density of states at the Fermi level from 0.74 to 0.54 per eV per atom. So large a change may come from a sharp peak, and is then unreliable."]}, "run_times": {"this_property": ["r²SCAN single point with electric field gradients, 2 runs (18 atoms, spin-polarised): 39 s (288 k-points) and 51 s (588 k-points) on 16 vCPUs (AMD EPYC).", "r²SCAN single point (18 atoms, 320 k-points, spin-polarised): 42 s on 16 vCPUs (AMD EPYC).", "Together these used 35 vCPU-minutes."]}}